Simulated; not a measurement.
{"formula": "Na3POS3", "space_group": "Cmc2_1", "property": "relaxed structure and formation energy", "method": {"name": "r²SCAN", "program": "dft", "known_error": "On compounds other than oxides and halides in our tests, it missed measured formation enthalpies by 0.06 eV per atom and volumes by 1.6% on average. Its competing phases and elements may have used any of our builds. Put on one zero, their energies agreed within 0.13 meV per atom in nine of ten, but about one magnetic run in fifty ended in another state."}, "notes": ["A learned potential took the relaxation's first steps, and DFT finished it. No distortion of lower symmetry was looked for, except any that an order of spins or orbitals brings, so the crystal may be unstable against one.", "The hull is built from a list of measured and predicted phases of these elements, in the same method. Most of those were relaxed by a learned potential and then loosely by DFT, which in a few left the potential's cell as it was.", "A label such as Na1 counts that element's sites, in the structure's order.", "The formation energy is relative to bcc Na, black P (measured enthalpies usually start from red P or else from white P, which lies higher), O₂ molecules and orthorhombic S₈.", "Our list of phases has no other structure of this formula, so none was compared.", "The gap in r²SCAN is typically 20 to 30% too narrow, by our tests."], "values": {"formation_energy_eV_per_atom": -1.407, "energy_above_hull_meV_per_atom": 0, "cohesive_energy_eV_per_atom": 3.7, "band_gap_eV": 3.42, "gap_is_direct": true, "least_direct_gap_eV": 3.42, "density_g_per_cm3": 2.17, "volume_Å3_per_atom": 20.25, "magnetic_order": "none", "dimensions_of_bonding": 3, "is_polar": true, "nearest_neighbours_Å": {"P–O": 1.53, "P–S": 2.04, "Na–O": 2.26}, "neighbours": {"Na1": "1 O at 2.27 Å and 5 S (1 at 2.82, 1 at 2.89 and 3 at 3.07 Å) [NaOS₅ octahedron, angles 65 to 120°]", "Na2": "1 O at 2.26 Å and 5 S at 2.84 to 3.11 Å [NaOS₅ octahedron, angles 65 to 109°]", "P": "1 O at 1.53 Å and 3 S (2 at 2.04 and 1 at 2.08 Å)", "O": "1 P at 1.53 Å and 3 Na (2 at 2.26 and 1 at 2.27 Å)", "S1": "1 P at 2.08 Å and 5 Na at 2.82 to 3.07 Å", "S2": "1 P at 2.04 Å and 5 Na at 2.86 to 3.11 Å"}, "shortest_distances_of_other_pairs_Å": {"Na–P": 3.16, "Na–Na": 3.51}, "lowest_mixture_of_other_formulas": [{"formula": "Na3PS4", "space_group": "P-42_1c", "share_of_atoms": 0.5, "formation_energy_eV_per_atom": -1.055, "structure_is_from": "the Materials Project"}, {"formula": "Na3PO2S2", "space_group": "Pbca", "share_of_atoms": 0.5, "formation_energy_eV_per_atom": -1.735, "structure_is_from": "the Materials Project"}], "energy_above_that_mixture_meV_per_atom": -11}, "measured": ["Measured at an unlisted temperature: a = 9.511 Å, b = 11.546 Å and c = 5.932 Å (Pompetzki and Jansen, Zeitschrift für anorganische und allgemeine Chemie 629, 1929, 2003; COD 1533013). The relaxed volume is 0.5% smaller. In the measured cell, the relaxed fractional coordinates put every atom within 0.04 Å of its measured place.", "Measured: volume 20.36 Å³/atom (diffraction)."], "structure": {"cell": {"a": 9.51, "b": 11.568, "c": 5.89}, "sites": [["Na", "4a", 0, 0.1293, 0], ["Na", "8b", 0.202, 0.3825, 0.0459], ["P", "4a", 0, 0.2942, 0.4355], ["O", "4a", 0, 0.3033, 0.1765], ["S", "4a", 0, 0.1199, 0.5208], ["S", "8b", 0.1792, 0.3674, 0.5626]], "relaxed_in": "r²SCAN", "before_relaxation": {"source": "a measured one from the Crystallography Open Database", "space_group": "Cmc2_1", "cell": {"a": 9.511, "b": 11.546, "c": 5.932}, "sites": [["Na", "4a", 0, 0.1316, 0], ["Na", "8b", 0.1992, 0.3842, 0.0443], ["P", "4a", 0, 0.294, 0.4388], ["O", "4a", 0, 0.303, 0.1824], ["S", "4a", 0, 0.1191, 0.5217], ["S", "8b", 0.1779, 0.3673, 0.5685]]}}, "notes_on_the_results": {"notes": ["Through its 1 O and 5 S, Na1 shares edges with 10 Na and 1 P, and corners with 2 Na (Na–S–Na 176°) and 4 P. Through its 1 O and 5 S, Na2 shares edges with 8 Na and 2 P, and corners with 6 Na (Na–O/S–Na 116 to 174°) and 2 P. Through its 1 O and 3 S, P shares edges with 5 Na, and corners with 8 Na.", "The relaxed crystal is itself among the listed phases, one from the Materials Project, and the Materials Project or the COD lists a sample in its space group.", "No moments survive from a start with parallel spins.", "The band gap is direct, at Γ."]}, "run_times": {"relaxation_and_ground_state": ["r²SCAN single point, 2 runs (16 atoms): 20 s (120 k-points) and 26 s (32 k-points, spin-polarised) on 4 vCPUs (AMD EPYC).", "r²SCAN relaxation (16 atoms, 32 k-points, 6 steps): 20 s on 4 vCPUs (AMD EPYC).", "r²SCAN single point with band energies (16 atoms, 32 k-points, bands at 55 k-points): 12 s on 16 vCPUs (AMD EPYC).", "r²SCAN single point with band energies (16 atoms, 32 k-points, bands at 4 k-points): 11 s on 4 vCPUs (AMD EPYC).", "Together these used 8.3 vCPU-minutes."]}}